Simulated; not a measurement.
{"formula": "NbFeRu2", "space_group": "P4/mmm", "property": "magnetic moments under pressure", "method": {"name": "r²SCAN, from cells of slightly less and more volume with the shape and atoms relaxed, at 0 K", "program": "dft", "known_error": "In our tests of r²SCAN on three strongly magnetic metals, the net moment's fall with pressure was within 12% of the measured one in two of them, but three times too small in YFe₂, and in 29 crystals whose d ln m/d ln V was 1 or more, another meta-GGA found no magnetic order in half, and typically differed by a factor of two in the rest."}, "notes": ["The remaining notes are on the crystal's structure and ground state.", "r²SCAN puts the magnetic metals Cr, Fe and Co too low in energy beside many of their compounds, so one that has been made can seem unstable, most of all where that element is among its competing phases.", "r²SCAN can give a metal moments that are too large, or that the real one lacks, and can choose the wrong order."], "values": {"log_moment_slope_with_log_volume": 0.6, "hydrostatic_bulk_modulus_GPa": 233}, "structure": {"cell": {"a": 3.116, "c": 6.011}, "sites": [["Nb", "1a", 0, 0, 0], ["Fe", "1b", 0, 0, 0.5], ["Ru", "2h", 0.5, 0.5, 0.2572]], "relaxed_in": "r²SCAN", "starting_structure": "a calculated one from the Alexandria database"}, "ground_state": {"method": "r²SCAN", "program": "dft", "energy_above_hull_meV_per_atom": 31, "magnetic_order": "antiferromagnetic"}, "notes_on_the_results": {"notes": ["With 2% less and more volume (steps of 0.02 in ln V), and the shape and atoms relaxed, in the same magnetic order, the pressure changes by +4.87 and −4.44 GPa, which is a bulk modulus of 233 GPa. Each 1% of volume changes a by 0.32% and c by 0.36%.", "The integral of the spin density's size, which is 1.27 μB per atom, changes by −1.20% when squeezed and by +1.21% when stretched, so d ln m/d ln V is 0.60.", "The remaining notes are on the crystal's structure and ground state.", "The crystal lies 31 meV per atom above another structure of this formula, one from the Materials Project in space group Fm-3m."]}, "run_times": {"this_property": ["r²SCAN relaxation in a fixed cell, 5 runs (8 atoms, 726 k-points, spin-polarised): from 19 s (2 steps) to 29 s (3 steps) on 16 vCPUs (Intel Xeon), summing to 2.1 min."]}}